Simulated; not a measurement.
{"formula": "RbSbS2", "space_group": "P-1", "property": "spin–orbit splittings at the band edges", "method": {"name": "r²SCAN with spin–orbit coupling", "program": "dft", "known_error": "In our tests on 11 semiconductors with no atom heavier than tellurium, r²SCAN's split-off energies were typically 5% under the measured ones (in Carrier and Wei, arXiv:cond-mat/0403409), while its gaps are usually too narrow, and its spin splittings have had only one test against measurement (Sakano et al., arXiv:1205.3005)."}, "notes": ["The bands, and so the gap, were made self-consistent with spin–orbit coupling, with no atom moved.", "The crystal has an inversion, which with time reversal keeps every level twofold, so no band's spins are split.", "Coordinates of k are in the reciprocal axes of the conventional cell.", "The remaining notes are on the crystal's structure and ground state.", "A measured crystal that otherwise matches it is reported with a distortion to a lower symmetry, which the calculated one lacks.", "The gap in r²SCAN+rVV10 is typically 20 to 30% too narrow, by our tests."], "caution": "The crystal's structure or ground state is in some doubt; see the notes after the results.", "values": {"r²SCAN_gap_without_the_coupling_eV": 2.18, "r²SCAN_gap_with_the_coupling_eV": 2.16, "valence_top_at": "zone-boundary point k = (0.5, 0, 0)", "conduction_bottom_at": "near k = (0.17, −0.48, 0.19)", "valence_spin_splitting_meV": 0, "valence_spin_splitting_coefficient_α_eV_Å": 0, "conduction_spin_splitting_meV": 0, "conduction_spin_splitting_coefficient_α_eV_Å": 0}, "structure": {"cell": {"a": 6.45, "b": 6.467, "c": 12.095, "alpha": 101.11, "beta": 99.47, "gamma": 103.97}, "sites": [["Rb", "2i", 0.1702, 0.4361, 0.3466], ["Rb", "2i", 0.2118, 0.8907, 0.0778], ["Sb", "2i", 0.2843, 0.9877, 0.5868], ["Sb", "2i", 0.3051, 0.4161, 0.8463], ["S", "2i", 0.2611, 0.0235, 0.8179], ["S", "2i", 0.2915, 0.3754, 0.6239], ["S", "2i", 0.3056, 0.4226, 0.0922], ["S", "2i", 0.3285, 0.983, 0.3665]], "relaxed_in": "r²SCAN+rVV10", "starting_structure": "a calculated one from the Materials Project"}, "ground_state": {"method": "r²SCAN+rVV10", "program": "dft", "energy_above_hull_meV_per_atom": 0, "magnetic_order": "none"}, "notes_on_the_results": {"notes": ["Without the coupling, neither edge is a threefold level that lies clear of the other bands, so no split-off energy is given.", "The remaining notes are on the crystal's structure and ground state.", "Only estimates put some other structures of this formula higher, so one may still be lower. They rest partly on a stored DFT result in the DFT code's r²SCAN, shifted by a fit to the scale of the DFT code's r²SCAN+rVV10, and partly on a structure that a learned potential relaxed, and DFT didn't."]}, "run_times": {"this_property": ["r²SCAN single point (16 atoms, 24 k-points): 12 s on 4 vCPUs (AMD EPYC).", "r²SCAN single point (16 atoms, 100 k-points): 13 s on 16 vCPUs (AMD EPYC).", "r²SCAN single point with band energies, 3 runs (16 atoms, 24 k-points): from 10 s (bands at 15 k-points) to 16 s (bands at 109 k-points) on 16 vCPUs (AMD EPYC), summing to 38 s.", "r²SCAN+SOC single point with band energies (16 atoms, 24 k-points, with a search for the band edges over many further k-points): 63 s on 16 vCPUs (AMD EPYC).", "Together these used 31 vCPU-minutes."]}}